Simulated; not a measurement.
{"series": "Core levels of the products of the adsorption of SiH3(NSi2H6) on bare silicides and aluminides", "what_changes": "the compound", "about": "These values are gathered from the members' own records, and the series may have further members that aren't given here. A pair of members is compared in the methods that have both. The methods disagree on it if two put it in opposite orders, each by more than any stated margin, and it's otherwise too close to tell if one is within that margin. Signs are counted likewise. A percentage is null where the mean size is within the margin. Agreement between methods doesn't show that they're right.", "quantities": [{"quantity": "Si 2p3/2 binding energy from the Fermi level, in eV", "methods_and_checks": ["Plane-wave PAW DFT in VASP 6.6.1, as the difference of total energies with and without a core hole, corrected on a surface for the hole's periodic images. Each functional takes the same structure, which r²SCAN+rVV10 in our DFT code relaxed, mostly from a learned potential's proposal. Each element's binding energies are tied to one measured line, so the functionals' agreement on their size shows little, and it's their changes between members that test them. The runs have a frozen core, and on our test molecules r²SCAN's 2p shifts of Al, Si, P and S were on average 6 to 7% larger than all-electron PySCF's, by up to 0.6 eV, and some metals' were off by as large a share or more. A small shift whose initial- and final-state parts nearly cancel can be off by a larger one. A member with unlike atoms of an element gives the sort that its note names. Unless the quantity names an element, that atom can be of another element from one member to the next, as the one that binds comes first. Outside metals each face has its own zero, its vacuum level, so a change of binding energy between faces includes that of their potentials, and spectra wouldn't show it as it stands. Members can differ in their site and coverage, and their own records have the known errors."], "members": [{"member": "bare C54-TiSi₂(001)", "note": "2p3/2 of Si in H8NSi3, bonded to 2 H and N, and to Si and Ti of the surface; its sort is unchecked against measurements", "r²SCAN": 100.63, "RPBE": 100.61, "PBEsol": 100.62}, {"member": "bare CoSi₂(111), ending in a Si–Co–Si trilayer", "note": "2p3/2 of Si in H7NSi3, bonded to 2 H and N, and to Co of the surface; its sort is unchecked against measurements", "r²SCAN": 100.34, "RPBE": 100.36, "PBEsol": 100.39}, {"member": "bare NiSi(010), in the setting Pnma, whose b is the shortest axis", "note": "2p3/2 of Si in H7NSi3, bonded to 2 H and N, and to Si and Ni of the surface; its sort is unchecked against measurements", "r²SCAN": 100.67, "RPBE": 100.64, "PBEsol": 100.66}, {"member": "bare NiAl(110)", "note": "2p3/2 of Si in H7NSi3, bonded to 2 H and N, and to 2 Ni and Al of the surface; its sort is unchecked against measurements", "r²SCAN": 100.31, "RPBE": 100.31, "PBEsol": 100.34}, {"member": "bare RuAl(110)", "note": "2p3/2 of Si in H4NSi3, bonded to H and N, and to 2 Ru and 2 Al of the surface; its sort is unchecked against measurements", "r²SCAN": 99.44, "RPBE": 99.5, "PBEsol": 99.57}], "agreement": {"margin": 0.1, "all methods": {"on_each_member's_sign": {"agree": 5, "disagree": 0}, "on_each_pair's_order": {"agree": 8, "disagree": 0, "too_close_to_tell": 2}}, "RPBE against r²SCAN": {"on_each_member's_sign": {"agree": 5, "disagree": 0}, "on_each_pair's_order": {"agree": 8, "disagree": 0, "too_close_to_tell": 2}, "mean_difference": 0.006, "mean_absolute_difference_as_percent_of_the_mean_size": 0.0, "mean_absolute_difference_in_changes_between_members_as_percent_of_their_mean_size": 7.9}, "PBEsol against r²SCAN": {"on_each_member's_sign": {"agree": 5, "disagree": 0}, "on_each_pair's_order": {"agree": 8, "disagree": 0, "too_close_to_tell": 2}, "mean_difference": 0.038, "mean_absolute_difference_as_percent_of_the_mean_size": 0.0, "mean_absolute_difference_in_changes_between_members_as_percent_of_their_mean_size": 12.2}}}, {"quantity": "shift from free SiH3(NSi2H6)'s Si bonded to 3 H and N, in eV", "methods_and_checks": ["Plane-wave PAW DFT in VASP 6.6.1, as the difference of total energies with and without a core hole, corrected on a surface for the hole's periodic images. Each functional takes the same structure, which r²SCAN+rVV10 in our DFT code relaxed, mostly from a learned potential's proposal. Each element's binding energies are tied to one measured line, so the functionals' agreement on their size shows little, and it's their changes between members that test them. The runs have a frozen core, and on our test molecules r²SCAN's 2p shifts of Al, Si, P and S were on average 6 to 7% larger than all-electron PySCF's, by up to 0.6 eV, and some metals' were off by as large a share or more. A small shift whose initial- and final-state parts nearly cancel can be off by a larger one. A member with unlike atoms of an element gives the sort that its note names. Unless the quantity names an element, that atom can be of another element from one member to the next, as the one that binds comes first. Outside metals each face has its own zero, its vacuum level, so a change of binding energy between faces includes that of their potentials, and spectra wouldn't show it as it stands. Members can differ in their site and coverage, and their own records have the known errors."], "members": [{"member": "bare C54-TiSi₂(001)", "note": "2p3/2 of Si in H8NSi3, bonded to 2 H and N, and to Si and Ti of the surface; counted from free SiH3(NSi2H6)'s Si bonded to 3 H and N; its sort is unchecked against measurements", "r²SCAN": -2.76, "RPBE": -2.81, "PBEsol": -2.64}, {"member": "bare CoSi₂(111), ending in a Si–Co–Si trilayer", "note": "2p3/2 of Si in H7NSi3, bonded to 2 H and N, and to Co of the surface; counted from free SiH3(NSi2H6)'s Si bonded to 3 H and N; its sort is unchecked against measurements", "r²SCAN": -1.53, "RPBE": -1.66, "PBEsol": -1.52}, {"member": "bare NiSi(010), in the setting Pnma, whose b is the shortest axis", "note": "2p3/2 of Si in H7NSi3, bonded to 2 H and N, and to Si and Ni of the surface; counted from free SiH3(NSi2H6)'s Si bonded to 3 H and N; its sort is unchecked against measurements", "r²SCAN": -1.77, "RPBE": -1.9, "PBEsol": -1.71}, {"member": "bare NiAl(110)", "note": "2p3/2 of Si in H7NSi3, bonded to 2 H and N, and to 2 Ni and Al of the surface; counted from free SiH3(NSi2H6)'s Si bonded to 3 H and N; its sort is unchecked against measurements", "r²SCAN": -2.02, "RPBE": -2.15, "PBEsol": -1.95}, {"member": "bare RuAl(110)", "note": "2p3/2 of Si in H4NSi3, bonded to H and N, and to 2 Ru and 2 Al of the surface; counted from free SiH3(NSi2H6)'s Si bonded to 3 H and N; its sort is unchecked against measurements", "r²SCAN": -2.98, "RPBE": -3.0, "PBEsol": -2.74}], "agreement": {"margin": 0.1, "all methods": {"on_each_member's_sign": {"agree": 5, "disagree": 0}, "on_each_pair's_order": {"agree": 9, "disagree": 0, "too_close_to_tell": 1}}, "RPBE against r²SCAN": {"on_each_member's_sign": {"agree": 5, "disagree": 0}, "on_each_pair's_order": {"agree": 10, "disagree": 0}, "mean_difference": -0.092, "mean_absolute_difference_as_percent_of_the_mean_size": 4.2, "mean_absolute_difference_in_changes_between_members_as_percent_of_their_mean_size": 7.7}, "PBEsol against r²SCAN": {"on_each_member's_sign": {"agree": 5, "disagree": 0}, "on_each_pair's_order": {"agree": 9, "disagree": 0, "too_close_to_tell": 1}, "mean_difference": 0.1, "mean_absolute_difference_as_percent_of_the_mean_size": 4.5, "mean_absolute_difference_in_changes_between_members_as_percent_of_their_mean_size": 13.4}}}, {"quantity": "N 1s binding energy from the Fermi level, in eV", "methods_and_checks": ["Plane-wave PAW DFT in VASP 6.6.1, as the difference of total energies with and without a core hole, corrected on a surface for the hole's periodic images. Each functional takes the same structure, which r²SCAN+rVV10 in our DFT code relaxed, mostly from a learned potential's proposal. Each element's binding energies are tied to one measured line, so the functionals' agreement on their size shows little, and it's their changes between members that test them. The runs have a frozen core, and on our test molecules r²SCAN's 2p shifts of Al, Si, P and S were on average 6 to 7% larger than all-electron PySCF's, by up to 0.6 eV, and some metals' were off by as large a share or more. A small shift whose initial- and final-state parts nearly cancel can be off by a larger one. A member with unlike atoms of an element gives the sort that its note names. Unless the quantity names an element, that atom can be of another element from one member to the next, as the one that binds comes first. Outside metals each face has its own zero, its vacuum level, so a change of binding energy between faces includes that of their potentials, and spectra wouldn't show it as it stands. Members can differ in their site and coverage, and their own records have the known errors."], "members": [{"member": "bare C54-TiSi₂(001)", "note": "1s of N in H8NSi3, bonded to 3 Si, and to Ti of the surface; its sort is unchecked against measurements", "r²SCAN": 397.73, "RPBE": 397.71, "PBEsol": 397.88}, {"member": "bare CoSi₂(111), ending in a Si–Co–Si trilayer", "note": "1s of N in H7NSi3, bonded to 3 Si, and to Si of the surface; its sort is unchecked against measurements", "r²SCAN": 397.97, "RPBE": 397.99, "PBEsol": 398.15}, {"member": "bare NiSi(010), in the setting Pnma, whose b is the shortest axis", "note": "1s of N in H7NSi3, bonded to 3 Si, and to Si of the surface; its sort is unchecked against measurements", "r²SCAN": 398.41, "RPBE": 398.37, "PBEsol": 398.52}, {"member": "bare NiAl(110)", "note": "1s of N in H7NSi3, bonded to 3 Si, and to Al of the surface; its sort is unchecked against measurements", "r²SCAN": 397.73, "RPBE": 397.74, "PBEsol": 397.9}, {"member": "bare RuAl(110)", "note": "1s of N in H4NSi3, bonded to 3 Si; its sort is unchecked against measurements", "r²SCAN": 396.25, "RPBE": 396.33, "PBEsol": 396.51}], "agreement": {"margin": 0.1, "all methods": {"on_each_member's_sign": {"agree": 5, "disagree": 0}, "on_each_pair's_order": {"agree": 9, "disagree": 0, "too_close_to_tell": 1}}, "RPBE against r²SCAN": {"on_each_member's_sign": {"agree": 5, "disagree": 0}, "on_each_pair's_order": {"agree": 9, "disagree": 0, "too_close_to_tell": 1}, "mean_difference": 0.01, "mean_absolute_difference_as_percent_of_the_mean_size": 0.0, "mean_absolute_difference_in_changes_between_members_as_percent_of_their_mean_size": 6.1}, "PBEsol against r²SCAN": {"on_each_member's_sign": {"agree": 5, "disagree": 0}, "on_each_pair's_order": {"agree": 9, "disagree": 0, "too_close_to_tell": 1}, "mean_difference": 0.174, "mean_absolute_difference_as_percent_of_the_mean_size": 0.0, "mean_absolute_difference_in_changes_between_members_as_percent_of_their_mean_size": 7.2}}}, {"quantity": "shift from free SiH3(NSi2H6)'s N bonded to 3 Si, in eV", "methods_and_checks": ["Plane-wave PAW DFT in VASP 6.6.1, as the difference of total energies with and without a core hole, corrected on a surface for the hole's periodic images. Each functional takes the same structure, which r²SCAN+rVV10 in our DFT code relaxed, mostly from a learned potential's proposal. Each element's binding energies are tied to one measured line, so the functionals' agreement on their size shows little, and it's their changes between members that test them. The runs have a frozen core, and on our test molecules r²SCAN's 2p shifts of Al, Si, P and S were on average 6 to 7% larger than all-electron PySCF's, by up to 0.6 eV, and some metals' were off by as large a share or more. A small shift whose initial- and final-state parts nearly cancel can be off by a larger one. A member with unlike atoms of an element gives the sort that its note names. Unless the quantity names an element, that atom can be of another element from one member to the next, as the one that binds comes first. Outside metals each face has its own zero, its vacuum level, so a change of binding energy between faces includes that of their potentials, and spectra wouldn't show it as it stands. Members can differ in their site and coverage, and their own records have the known errors."], "members": [{"member": "bare C54-TiSi₂(001)", "note": "1s of N in H8NSi3, bonded to 3 Si, and to Ti of the surface; counted from free SiH3(NSi2H6)'s N bonded to 3 Si; its sort is unchecked against measurements", "r²SCAN": -2.38, "RPBE": -2.43, "PBEsol": -2.28}, {"member": "bare CoSi₂(111), ending in a Si–Co–Si trilayer", "note": "1s of N in H7NSi3, bonded to 3 Si, and to Si of the surface; counted from free SiH3(NSi2H6)'s N bonded to 3 Si; its sort is unchecked against measurements", "r²SCAN": -0.61, "RPBE": -0.75, "PBEsol": -0.66}, {"member": "bare NiSi(010), in the setting Pnma, whose b is the shortest axis", "note": "1s of N in H7NSi3, bonded to 3 Si, and to Si of the surface; counted from free SiH3(NSi2H6)'s N bonded to 3 Si; its sort is unchecked against measurements", "r²SCAN": -0.74, "RPBE": -0.89, "PBEsol": -0.75}, {"member": "bare NiAl(110)", "note": "1s of N in H7NSi3, bonded to 3 Si, and to Al of the surface; counted from free SiH3(NSi2H6)'s N bonded to 3 Si; its sort is unchecked against measurements", "r²SCAN": -1.31, "RPBE": -1.45, "PBEsol": -1.3}, {"member": "bare RuAl(110)", "note": "1s of N in H4NSi3, bonded to 3 Si; counted from free SiH3(NSi2H6)'s N bonded to 3 Si; its sort is unchecked against measurements", "r²SCAN": -2.88, "RPBE": -2.89, "PBEsol": -2.7}], "agreement": {"margin": 0.1, "all methods": {"on_each_member's_sign": {"agree": 5, "disagree": 0}, "on_each_pair's_order": {"agree": 9, "disagree": 0, "too_close_to_tell": 1}}, "RPBE against r²SCAN": {"on_each_member's_sign": {"agree": 5, "disagree": 0}, "on_each_pair's_order": {"agree": 10, "disagree": 0}, "mean_difference": -0.098, "mean_absolute_difference_as_percent_of_the_mean_size": 6.2, "mean_absolute_difference_in_changes_between_members_as_percent_of_their_mean_size": 6.0}, "PBEsol against r²SCAN": {"on_each_member's_sign": {"agree": 5, "disagree": 0}, "on_each_pair's_order": {"agree": 9, "disagree": 0, "too_close_to_tell": 1}, "mean_difference": 0.046, "mean_absolute_difference_as_percent_of_the_mean_size": 4.4, "mean_absolute_difference_in_changes_between_members_as_percent_of_their_mean_size": 9.2}}}, {"quantity": "shift from the substrate's own line, of a surface atom that the species has changed, in eV", "methods_and_checks": ["Plane-wave PAW DFT in VASP 6.6.1, as the difference of total energies with and without a core hole, corrected on a surface for the hole's periodic images. Each functional takes the same structure, which r²SCAN+rVV10 in our DFT code relaxed, mostly from a learned potential's proposal. Each element's binding energies are tied to one measured line, so the functionals' agreement on their size shows little, and it's their changes between members that test them. The runs have a frozen core, and on our test molecules r²SCAN's 2p shifts of Al, Si, P and S were on average 6 to 7% larger than all-electron PySCF's, by up to 0.6 eV, and some metals' were off by as large a share or more. A small shift whose initial- and final-state parts nearly cancel can be off by a larger one. A member with unlike atoms of an element gives the sort that its note names. Unless the quantity names an element, that atom can be of another element from one member to the next, as the one that binds comes first. Outside metals each face has its own zero, its vacuum level, so a change of binding energy between faces includes that of their potentials, and spectra wouldn't show it as it stands. Members can differ in their site and coverage, and their own records have the known errors."], "members": [{"member": "bare C54-TiSi₂(001)", "note": "2p3/2 of surface Ti bonded to H and 7 Si, and to N and Si of the species; its sort is unchecked against measurements", "r²SCAN": 0.62, "RPBE": 0.59, "PBEsol": 0.6}, {"member": "bare CoSi₂(111), ending in a Si–Co–Si trilayer", "note": "2p3/2 of surface Co bonded to 7 Si, and to Si of the species; its sort is unchecked against measurements", "r²SCAN": 0.33, "RPBE": 0.3, "PBEsol": 0.29}, {"member": "bare NiSi(010), in the setting Pnma, whose b is the shortest axis", "note": "2p3/2 of surface Ni bonded to H and 4 Si, and to Si of the species; the mean of 1 at -0.50 and 1 at 0.10 in r²SCAN; its sort is unchecked against measurements", "r²SCAN": -0.2, "RPBE": -0.2, "PBEsol": -0.2}, {"member": "bare NiAl(110)", "note": "2p3/2 of surface Ni bonded to 6 Al and 4 Ni, and to Si of the species; its sort is unchecked against measurements", "r²SCAN": 0.44, "RPBE": 0.39, "PBEsol": 0.37}, {"member": "bare RuAl(110)", "note": "3d5/2 of surface Ru bonded to H, 6 Al and 4 Ru, and to Si of the species; its sort is unchecked against measurements", "r²SCAN": 0.25, "RPBE": 0.23, "PBEsol": 0.2}], "agreement": {"margin": 0.1, "all methods": {"on_each_member's_sign": {"agree": 5, "disagree": 0}, "on_each_pair's_order": {"agree": 8, "disagree": 0, "too_close_to_tell": 2}}, "RPBE against r²SCAN": {"on_each_member's_sign": {"agree": 5, "disagree": 0}, "on_each_pair's_order": {"agree": 8, "disagree": 0, "too_close_to_tell": 2}, "mean_difference": -0.026, "mean_absolute_difference_as_percent_of_the_mean_size": 7.1, "mean_absolute_difference_in_changes_between_members_as_percent_of_their_mean_size": 6.0}, "PBEsol against r²SCAN": {"on_each_member's_sign": {"agree": 5, "disagree": 0}, "on_each_pair's_order": {"agree": 8, "disagree": 0, "too_close_to_tell": 2}, "mean_difference": -0.036, "mean_absolute_difference_as_percent_of_the_mean_size": 9.8, "mean_absolute_difference_in_changes_between_members_as_percent_of_their_mean_size": 9.3}}}]}